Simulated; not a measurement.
{"series": "A free film of a compound in the phase polar orthorhombic (Pca2₁) with (001) faces, 6 layers of cations thick, at its crystal's own lattice, with 2 × (O replaced by NH) on each face of the cell", "what_changes": "the compound", "about": "These values are gathered from the members' own records, and the series may have further members that aren't given here. A pair of members is compared in the methods that have both. The methods disagree on it if two put it in opposite orders, each by more than any stated margin, and it's otherwise too close to tell if one is within that margin. Signs are counted likewise. A percentage is null where the mean size is within the margin. Agreement between methods doesn't show that they're right.", "quantities": [{"quantity": "the film's energy over the compound's usual crystal, against free NH3 and H2O at 0 K, in meV per cation", "methods_and_checks": ["Single points, in VASP unless another code is named, on r²SCAN+rVV10 structures that the learned potential PET-MAD searched, at 0 K with static nuclei. One-shot HSE06 is HSE06's energy and levels on r²SCAN+rVV10's orbitals, without self-consistency. It hasn't been checked against measurements. A search with twice the effort, from another seed, found a lower form, by over 0.02 J/m², in 3 of 34 films with an ending or moved ions that keep their phase. The largest gain was 0.09 J/m², or 8% of their mean surface energy. The records give the forms so found, but a film with no such start may have missed as much."], "members": [{"member": "HfO2", "note": "It has left its phase, as it was cut, and its middle fits the monoclinic (P2₁/c) crystal.", "r²SCAN+rVV10": 909.5, "r²SCAN": 853.7, "PBEsol": 781.7, "LDA": 845.7, "one-shot HSE06": 780.0, "HSE06": 778.0}, {"member": "ZrO2", "note": "It has left its phase, as it was cut, and its middle fits the monoclinic (P2₁/c) crystal.", "r²SCAN+rVV10": 873.0, "r²SCAN": 819.9, "PBEsol": 757.0, "LDA": 825.6, "one-shot HSE06": 756.8, "HSE06": 757.6}, {"member": "Hf0.5Zr0.5O2", "note": "It has left its phase, as it was cut, and its middle fits the monoclinic (P2₁/c) crystal.", "r²SCAN+rVV10": 878.3, "r²SCAN": 823.9, "PBEsol": 759.8, "LDA": 827.8, "one-shot HSE06": 758.5, "HSE06": 758.2}], "agreement": {"margin": 3.0, "all methods": {"on_each_member's_sign": {"agree": 3, "disagree": 0}, "on_each_pair's_order": {"agree": 2, "disagree": 0, "too_close_to_tell": 1}}, "r²SCAN against r²SCAN+rVV10": {"on_each_member's_sign": {"agree": 3, "disagree": 0}, "on_each_pair's_order": {"agree": 3, "disagree": 0}, "mean_difference": -54.4, "mean_absolute_difference_as_percent_of_the_mean_size": 6.1, "mean_absolute_difference_in_changes_between_members_as_percent_of_their_mean_size": 7.4}, "PBEsol against r²SCAN+rVV10": {"on_each_member's_sign": {"agree": 3, "disagree": 0}, "on_each_pair's_order": {"agree": 2, "disagree": 0, "too_close_to_tell": 1}, "mean_difference": -121.0, "mean_absolute_difference_as_percent_of_the_mean_size": 13.6, "mean_absolute_difference_in_changes_between_members_as_percent_of_their_mean_size": 32.3}, "LDA against r²SCAN+rVV10": {"on_each_member's_sign": {"agree": 3, "disagree": 0}, "on_each_pair's_order": {"agree": 2, "disagree": 0, "too_close_to_tell": 1}, "mean_difference": -53.9, "mean_absolute_difference_as_percent_of_the_mean_size": 6.1, "mean_absolute_difference_in_changes_between_members_as_percent_of_their_mean_size": 44.9}, "one-shot HSE06 against r²SCAN+rVV10": {"on_each_member's_sign": {"agree": 3, "disagree": 0}, "on_each_pair's_order": {"agree": 2, "disagree": 0, "too_close_to_tell": 1}, "mean_difference": -122.0, "mean_absolute_difference_as_percent_of_the_mean_size": 13.7, "mean_absolute_difference_in_changes_between_members_as_percent_of_their_mean_size": 36.4}, "HSE06 against r²SCAN+rVV10": {"on_each_member's_sign": {"agree": 3, "disagree": 0}, "on_each_pair's_order": {"agree": 2, "disagree": 0, "too_close_to_tell": 1}, "mean_difference": -122.0, "mean_absolute_difference_as_percent_of_the_mean_size": 13.8, "mean_absolute_difference_in_changes_between_members_as_percent_of_their_mean_size": 44.1}}}, {"quantity": "the film's gap, in eV", "methods_and_checks": ["Single points, in VASP unless another code is named, on r²SCAN+rVV10 structures that the learned potential PET-MAD searched, at 0 K with static nuclei. One-shot HSE06 is HSE06's energy and levels on r²SCAN+rVV10's orbitals, without self-consistency. The crystals' ionisation energies in HSE06, one-shot or self-consistent, against 9 from photoemission on oxides and GaN: 7% off on average (our mark is 10%), and 3 are too large in size; the changes between them are 71% off (mark 50%), and 24 of 27 go the right way. This missed our marks. A search with twice the effort, from another seed, found a lower form, by over 0.02 J/m², in 3 of 34 films with an ending or moved ions that keep their phase. The largest gain was 0.09 J/m², or 8% of their mean surface energy. The records give the forms so found, but a film with no such start may have missed as much. With hydrogen on the faces, the levels depend on which of several nearly tied arrangements is lowest. In 33 of our first 94 watered films with several forms, those within 0.1 eV of each other differed by over 0.5 eV in the vacuum's step, and by up to 1.9 eV, or 30% of an ionisation energy. One-shot gaps are wider than self-consistent ones by 10% in TiO2, 32% in CeO2, and within 5% of them in our other compounds that had both."], "members": [{"member": "HfO2", "note": "It has left its phase, as it was cut, and its middle fits the monoclinic (P2₁/c) crystal.", "r²SCAN+rVV10": 3.6, "one-shot HSE06": 4.45, "HSE06": 4.31}, {"member": "ZrO2", "note": "It has left its phase, as it was cut, and its middle fits the monoclinic (P2₁/c) crystal.", "r²SCAN+rVV10": 3.6, "one-shot HSE06": 4.54, "HSE06": 4.43}, {"member": "Hf0.5Zr0.5O2", "note": "It has left its phase, as it was cut, and its middle fits the monoclinic (P2₁/c) crystal.", "r²SCAN+rVV10": 3.66, "one-shot HSE06": 4.52, "HSE06": 4.39}], "agreement": {"margin": 0.05, "all methods": {"on_each_member's_sign": {"agree": 3, "disagree": 0}, "on_each_pair's_order": {"agree": 1, "disagree": 0, "too_close_to_tell": 2}}, "one-shot HSE06 against r²SCAN+rVV10": {"on_each_member's_sign": {"agree": 3, "disagree": 0}, "on_each_pair's_order": {"agree": 1, "disagree": 0, "too_close_to_tell": 2}, "mean_difference": 0.883, "mean_absolute_difference_as_percent_of_the_mean_size": 24.4, "mean_absolute_difference_in_changes_between_members_as_percent_of_their_mean_size": null}, "HSE06 against r²SCAN+rVV10": {"on_each_member's_sign": {"agree": 3, "disagree": 0}, "on_each_pair's_order": {"agree": 1, "disagree": 0, "too_close_to_tell": 2}, "mean_difference": 0.757, "mean_absolute_difference_as_percent_of_the_mean_size": 20.9, "mean_absolute_difference_in_changes_between_members_as_percent_of_their_mean_size": null}}}, {"quantity": "the vacuum's level beside the polarisation's negative face, over that beside its positive one, in eV", "methods_and_checks": ["Single points, in VASP unless another code is named, on r²SCAN+rVV10 structures that the learned potential PET-MAD searched, at 0 K with static nuclei. One-shot HSE06 is HSE06's energy and levels on r²SCAN+rVV10's orbitals, without self-consistency. It hasn't been checked against measurements. A search with twice the effort, from another seed, found a lower form, by over 0.02 J/m², in 3 of 34 films with an ending or moved ions that keep their phase. The largest gain was 0.09 J/m², or 8% of their mean surface energy. The records give the forms so found, but a film with no such start may have missed as much. With hydrogen on the faces, the levels depend on which of several nearly tied arrangements is lowest. In 33 of our first 94 watered films with several forms, those within 0.1 eV of each other differed by over 0.5 eV in the vacuum's step, and by up to 1.9 eV, or 30% of an ionisation energy."], "members": [{"member": "HfO2", "note": "It has left its phase, as it was cut, and its middle fits the monoclinic (P2₁/c) crystal.", "r²SCAN+rVV10": 0.0, "r²SCAN": 0.0, "PBEsol": 0.0, "LDA": 0.0}, {"member": "ZrO2", "note": "It has left its phase, as it was cut, and its middle fits the monoclinic (P2₁/c) crystal.", "r²SCAN+rVV10": 0.0, "r²SCAN": 0.0, "PBEsol": 0.0, "LDA": 0.0}, {"member": "Hf0.5Zr0.5O2", "note": "It has left its phase, as it was cut, and its middle fits the monoclinic (P2₁/c) crystal.", "r²SCAN+rVV10": -0.01, "r²SCAN": -0.01, "PBEsol": -0.01, "LDA": -0.01}], "agreement": {"margin": 0.05, "all methods": {"on_each_member's_sign": {"agree": 0, "disagree": 0, "too_close_to_tell": 3}, "on_each_pair's_order": {"agree": 0, "disagree": 0, "too_close_to_tell": 3}}, "r²SCAN against r²SCAN+rVV10": {"on_each_member's_sign": {"agree": 0, "disagree": 0, "too_close_to_tell": 3}, "on_each_pair's_order": {"agree": 0, "disagree": 0, "too_close_to_tell": 3}, "mean_difference": 0.0, "mean_absolute_difference_as_percent_of_the_mean_size": null, "mean_absolute_difference_in_changes_between_members_as_percent_of_their_mean_size": null}, "PBEsol against r²SCAN+rVV10": {"on_each_member's_sign": {"agree": 0, "disagree": 0, "too_close_to_tell": 3}, "on_each_pair's_order": {"agree": 0, "disagree": 0, "too_close_to_tell": 3}, "mean_difference": 0.0, "mean_absolute_difference_as_percent_of_the_mean_size": null, "mean_absolute_difference_in_changes_between_members_as_percent_of_their_mean_size": null}, "LDA against r²SCAN+rVV10": {"on_each_member's_sign": {"agree": 0, "disagree": 0, "too_close_to_tell": 3}, "on_each_pair's_order": {"agree": 0, "disagree": 0, "too_close_to_tell": 3}, "mean_difference": 0.0, "mean_absolute_difference_as_percent_of_the_mean_size": null, "mean_absolute_difference_in_changes_between_members_as_percent_of_their_mean_size": null}}}]}